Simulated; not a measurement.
{"formula": "Ba2FeF6", "space_group": "Cmce", "property": "vacancy", "of": {"defect": "Ba vacancy", "charge": 0}, "method": {"name": "r²SCAN+U (U = 2.5 eV on Fe) supercell, relaxed in a fixed cell", "program": "dft", "known_error": ""}, "notes": ["Only the neutral defect was calculated, though in a crystal with a gap a charged one may cost less.", "The remaining notes are on the crystal's structure and ground state.", "In our tests on five chlorides and bromides, the gap in r²SCAN with a U was up to 1.5 eV too narrow. We have tested no fluoride, whose gap may be several eV too narrow.", "r²SCAN+U can choose the wrong magnetic order, or give one to a crystal that really has none."], "caution": "Some of these results are doubtful; see the notes after them.", "structure": {"cell": {"a": 17.39, "b": 6.111, "c": 6.108}, "sites": [["Ba", "8d", 0.3395, 0, 0], ["Fe", "4a", 0, 0, 0], ["F", "8e", 0.25, 0.2454, 0.25], ["F", "16g", 0.0793, 0.1616, 0.838]], "relaxed_in": "r²SCAN+U (U = 2.5 eV on Fe)", "starting_structure": "a calculated one from the Open Quantum Materials Database"}, "values": {"formation_energy_with_its_atom_put_in_its_element_eV": null, "element_as": null, "change_of_net_moment_muB": null}, "ground_state": {"method": "r²SCAN+U", "program": "dft", "energy_above_hull_meV_per_atom": 49, "magnetic_order": "ferromagnetic", "kind_of_order_is_decided_in_this_method": false}, "notes_on_the_results": {"notes": ["Those differ slightly, which adds to the error of any difference between the runs, and can by itself fail a check.", "Its energy isn't settled. Of the 40 atoms over 5.1 Å away, it moves 14 by more than the 0.5 Å that is allowed. The largest such move is F's 2.13 Å, so the supercell may be too small for it, or the crystal unstable. The crystal itself has a lower form, into which the defect lets it relax. With the atom put back, the supercell of 72 atoms relaxes to 7 meV per atom under the crystal, or 0.49 eV in all. There F has moved furthest, by 2.24 Å, and to within 0.1 Å the space group is P-1. It changes how the orbitals are filled over 5.1 Å away, so the supercell has left the crystal's state. In a supercell of 72 atoms that repeats every 11.1 Å, the calculation gave 6.88 eV for the vacancy, against bcc Ba (space group Im-3m). The vacancy is set against the supercell relaxed without it, which lies 0.49 eV under the undistorted crystal. The cell's net moment changed by +2.00 μB. A lone vacancy's energy in this crystal may be very different, so nothing here counts as a value. A learned potential (PET-OMat) gave DFT its first guess. Two further starting structures for DFT had a new bond between two of the vacancy's anions. Those gave no clearly lower form.", "The remaining notes are on the crystal's structure and ground state.", "The magnetic order is undecided, since the lowest states are too close to rank with confidence."]}, "run_times": {"this_property": ["The learned potential PET-OMat, relaxations of a supercell with a vacancy (71 atoms, 1 defect position): 2.9 min on 16 vCPUs (Intel Xeon).", "r²SCAN+U relaxation in a fixed cell, 11 runs (6 k-points, spin-polarised): from 6.4 min (71 atoms, 12 steps) to 17 min (71 atoms, 41 steps) on 16 vCPUs, summing to 2.0 h.", "r²SCAN+U single point, 2 runs (18 atoms, spin-polarised): 21 s (24 k-points) and 41 s (72 k-points) on 4 vCPUs (AMD EPYC).", "r²SCAN+U single point, 3 runs (18 k-points, spin-polarised): from 91 s (71 atoms) to 8.2 min (72 atoms) on 16 vCPUs (AMD EPYC), summing to 12 min.", "r²SCAN+U relaxation in a fixed cell, 2 runs (71 atoms, 6 k-points, spin-polarised): 36 min (11 steps) and 50 min (10 steps) on 16 vCPUs (AMD EPYC).", "Together these used 60 vCPU-hours.", "Its runs, timed or not, include those on the perfect crystal, but not any shared ones behind its element's energy."]}}